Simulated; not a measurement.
{"material": "amorphous SiO₂/largely crystalline HfO₂ with an oxide layer of 50% Mg and 50% Sm", "family": "dipole layers between amorphous silica and largely crystalline hafnia", "design": {"dopant": "Mg", "codopant": "Sm", "share": 50}, "added_cations_1e14_per_cm2": {"Mg": 3.63, "Sm": 3.63}, "method": "Learned potentials made this structure. NEP89 quenched the two films, and PET-MAD relaxed them, and then, with every mass set to 25 u, melted the middle of the stack at 5000 K, held it at 3200 K for 4.5 ps, cooled it to 1400 K in 9 ps and then to 100 K, and relaxed it. r²SCAN in our DFT code at 500 eV (PAW, Γ point, dipole correction) then relaxed it for up to 12 steps, towards 0.12 eV/Å. Atoms tagged 0 stayed where the potentials put them, and those tagged 2 moved as one body. The undoped stacks' and crystalline oxides' values were calculated beforehand in our DFT code, with the same PAW files. A threshold shift is the vacuum step of a blank, which is the same stack with a layer of HfO₂, less this stack's. The learned potential is poor for open 4f shells, so it melted Y in place of Sm, and only the DFT relaxation tells the two apart. There Sm is trivalent, with its 4f electrons held in the core, so their levels are left out of the gap.", "check_against_measurements": "This method missed its check: for six elements, differences between mean shifts were 0.32 V off, where 0.25 was allowed and predicting no change gives 0.44. That supports a large change's direction, and not its size. The other quantities are unchecked. No measured shift was compared for Sm.", "limits": "There is no silicon channel, gate metal or fixed charge, and the layer was put at the interface by hand. The potentials have no explicit long-range electrostatics. PET-MAD's energies favour large dipoles more than r²SCAN's do, so it probably exaggerates differences between layers. The slab's free faces can set its gap. The melt's height is fixed by an assumed volume for each oxide, which the added thickness mostly repeats.", "note": "This is one small glass. Its step scatters from glass to glass by 0.6 to 1.2 V, depending on the layer, so only the mean of many is a prediction. A state's shares are as our DFT code divides it among the atoms, and another division would give other shares.", "caution": "Some of these results are doubtful; see the notes after them.", "zero_of_the_shifts": "The blank only adds HfO₂ to HfO₂, which should shift nothing, yet its vacuum step lies 0.26 ± 0.05 V from that of the stack with no layer, for an unknown cause. So the zero of these shifts is unsure by about that much, and those from the blank were mostly more negative than the measured ones.", "threshold_shift_of_all_cells_V": {"mean": -0.436, "standard_error": 0.072, "cells": 128, "mean_from_the_stack_with_no_layer": -0.172}, "r2SCAN": {"vacuum_step_hafnia_less_silica_eV": -0.872, "slab_gap_eV": 4.071, "highest_filled_state_shares": {"O": 0.93, "Si": 0.0, "Hf": 0.01, "Sm": 0.0, "Mg": 0.05}, "lowest_empty_state_shares": {"O": 0.41, "Si": 0.0, "Hf": 0.58, "Sm": 0.0, "Mg": 0.0}, "threshold_shift_V": -0.687, "largest_force_left_eV_per_angstrom": 0.031, "dopants": {"Mg": {"effective_coordination_number": 4.11, "oxygen_bond_angstrom": 2.015, "share_of_its_oxygens_on_Si": 0.12, "share_of_its_oxygens_on_Hf": 0.81}, "Sm": {"effective_coordination_number": 5.55, "oxygen_bond_angstrom": 2.335, "share_of_its_oxygens_on_Si": 0.53, "share_of_its_oxygens_on_Hf": 0.53}}, "Si_O_Si_bridges": 43, "oxygens_on_one_Si": 10, "O_O_bonds": 0}, "structure_from_the_learned_potentials": {"cell_angstrom": [10.5, 10.5, 29.0], "elements": "O O Si O O O O Si Si O O Si O O O Si O O Si Si Si O O Si O O O Si O O Si Si O O O O O Si Si O O O Si Si O O Si O O Si O O O O O O O O O Si O Si Si O O O O Si Si O O Si O Hf O Hf O Hf Hf O O Hf Hf O O O O Hf O O O O O O O Hf O Hf O Hf O Hf O O Hf O O Hf O O O Hf O Hf O O O O O Hf O O O Hf O O O O Hf Hf O Hf Hf Hf O O O Hf O O O O O Hf Sm O Mg Sm O Sm O Mg O Sm O O Mg Mg O O O O", "tags": "011101000101001110010010000011001100010010101110111010100001101011110111112211121121222211222112111112122111222222221111121112121221121222211222111111111111111111", "positions_angstrom": [[2.293, 9.936, 7.375], [5.727, 10.433, 10.921], [4.716, 9.098, 11.047], [1.397, 5.991, 12.568], [10.026, 10.475, 7.58], [4.316, 8.794, 12.59], [7.614, 9.796, 6.271], [3.198, 8.731, 6.78], [0.568, 2.601, 8.848], [4.21, 1.408, 12.954], [9.346, 1.275, 5.483], [3.078, 2.028, 12.017], [1.461, 1.271, 8.856], [9.196, 4.045, 5.614], [6.167, 3.552, 12.993], [6.293, 6.556, 9.948], [3.918, 5.509, 13.467], [6.15, 9.936, 8.427], [1.002, 10.329, 8.274], [6.929, 4.284, 11.771], [3.392, 6.002, 7.657], [3.493, 7.612, 7.933], [8.124, 5.237, 12.352], [0.441, 7.893, 5.98], [5.853, 1.203, 6.465], [0.282, 7.858, 7.622], [1.754, 5.787, 7.723], [6.083, 5.442, 6.922], [7.741, 7.078, 10.513], [3.548, 2.616, 10.534], [0.398, 6.431, 8.432], [9.341, 2.633, 6.404], [5.94, 5.276, 10.902], [3.118, 5.19, 10.956], [2.081, 8.043, 5.708], [0.166, 2.857, 7.306], [4.703, 9.292, 6.299], [3.048, 4.029, 9.846], [6.062, 10.117, 6.81], [10.09, 9.16, 5.399], [8.114, 5.658, 17.59], [6.029, 2.026, 8.926], [2.718, 5.004, 12.512], [9.2, 10.286, 6.175], [0.83, 9.57, 9.71], [1.514, 3.792, 9.38], [1.904, 9.814, 10.882], [9.614, 5.577, 7.836], [7.999, 0.724, 9.926], [8.369, 4.904, 16.116], [9.925, 2.429, 9.999], [6.267, 6.156, 8.365], [3.367, 9.552, 10.266], [4.55, 5.86, 6.455], [1.999, 0.678, 11.815], [10.116, 6.56, 5.468], [7.469, 5.895, 6.149], [5.995, 3.833, 6.926], [8.076, 2.392, 7.383], [6.451, 0.554, 9.563], [2.396, 3.385, 12.696], [9.087, 5.544, 6.26], [8.58, 1.984, 10.816], [3.85, 4.76, 8.626], [1.488, 8.558, 11.915], [0.555, 6.669, 10.034], [5.28, 7.776, 10.309], [0.68, 7.093, 11.621], [6.465, 2.39, 7.408], [7.576, 3.274, 10.693], [9.714, 7.374, 12.218], [8.194, 6.831, 12.078], [6.549, 4.617, 19.987], [8.171, 0.212, 19.349], [4.664, 0.559, 21.592], [8.156, 1.821, 23.17], [6.568, 8.016, 16.113], [1.302, 5.628, 19.275], [5.614, 9.856, 16.255], [6.402, 2.972, 23.599], [8.03, 2.176, 19.123], [6.1, 6.392, 17.267], [9.902, 4.406, 22.068], [1.5, 9.004, 17.575], [4.663, 5.809, 21.586], [9.909, 0.53, 23.545], [1.152, 0.564, 21.587], [4.658, 7.068, 23.168], [4.05, 0.61, 17.224], [4.471, 6.042, 18.486], [9.911, 8.222, 23.598], [8.159, 8.537, 21.784], [4.66, 8.536, 21.779], [6.373, 9.877, 20.006], [6.794, 7.228, 19.13], [4.656, 1.821, 23.171], [4.603, 8.721, 18.05], [4.766, 4.175, 19.271], [7.28, 7.584, 13.185], [6.605, 2.344, 17.423], [6.066, 2.012, 15.549], [1.153, 1.821, 23.169], [9.63, 0.717, 17.811], [1.153, 3.288, 21.778], [1.155, 7.072, 23.164], [2.896, 9.892, 19.948], [8.459, 3.31, 16.7], [9.791, 2.721, 18.163], [6.412, 0.53, 23.542], [4.656, 3.283, 21.776], [2.905, 5.779, 23.53], [9.908, 9.658, 22.071], [8.151, 5.814, 21.587], [2.904, 4.402, 22.065], [8.153, 3.287, 21.78], [1.147, 5.812, 21.584], [4.072, 8.974, 15.33], [1.21, 2.6, 17.788], [5.125, 2.142, 18.993], [2.48, 1.687, 16.555], [1.555, 6.122, 17.368], [2.906, 8.219, 23.596], [9.722, 8.563, 15.575], [4.636, 0.106, 19.178], [9.968, 4.387, 19.567], [6.406, 5.779, 23.544], [10.205, 7.067, 19.433], [6.406, 8.22, 23.601], [3.012, 7.521, 16.892], [6.411, 9.654, 22.073], [8.164, 0.563, 21.589], [1.148, 8.798, 19.46], [8.361, 6.14, 19.538], [6.404, 4.406, 22.07], [6.759, 0.274, 17.729], [9.903, 2.973, 23.598], [2.906, 0.53, 23.538], [8.157, 7.069, 23.172], [2.905, 2.97, 23.596], [4.476, 6.349, 15.949], [9.833, 9.69, 19.961], [1.158, 8.538, 21.774], [9.902, 5.78, 23.54], [2.909, 9.654, 22.071], [2.397, 9.44, 14.03], [3.223, 3.11, 15.611], [4.654, 7.445, 19.814], [6.442, 1.298, 13.302], [5.618, 4.119, 17.37], [5.19, 7.372, 14.065], [2.456, 7.278, 19.628], [0.083, 9.969, 16.514], [2.825, 4.381, 19.923], [4.981, 4.055, 14.965], [1.491, 0.416, 15.398], [1.965, 7.662, 15.168], [0.259, 6.901, 15.763], [8.026, 8.568, 14.776], [8.441, 1.529, 12.347], [6.685, 10.041, 14.577], [9.693, 5.358, 15.445], [6.927, 5.279, 15.453]]}, "structure_after_r2SCAN": {"cell_angstrom": [10.5, 10.5, 29.0], "elements": "O O Si O O O O Si Si O O Si O O O Si O O Si Si Si O O Si O O O Si O O Si Si O O O O O Si Si O O O Si Si O O Si O O Si O O O O O O O O O Si O Si Si O O O O Si Si O O Si O Hf O Hf O Hf Hf O O Hf Hf O O O O Hf O O O O O O O Hf O Hf O Hf O Hf O O Hf O O Hf O O O Hf O Hf O O O O O Hf O O O Hf O O O O Hf Hf O Hf Hf Hf O O O Hf O O O O O Hf Sm O Mg Sm O Sm O Mg O Sm O O Mg Mg O O O O", "tags": "011101000101001110010010000011001100010010101110111010100001101011110111112211121121222211222112111112122111222222221111121112121221121222211222111111111111111111", "positions_angstrom": [[2.293, 9.936, 7.375], [5.749, 10.482, 10.892], [4.732, 9.156, 10.971], [1.358, 5.984, 12.554], [10.026, 10.475, 7.58], [4.343, 8.909, 12.507], [7.614, 9.796, 6.271], [3.198, 8.731, 6.78], [0.568, 2.601, 8.848], [4.122, 1.412, 12.965], [9.346, 1.275, 5.483], [3.03, 2.046, 11.993], [1.461, 1.271, 8.856], [9.196, 4.045, 5.614], [6.226, 3.62, 12.938], [6.328, 6.603, 9.923], [3.884, 5.528, 13.413], [6.15, 9.936, 8.427], [1.002, 10.329, 8.274], [6.992, 4.329, 11.72], [3.392, 6.002, 7.657], [3.493, 7.612, 7.933], [8.219, 5.281, 12.229], [0.441, 7.893, 5.98], [5.853, 1.203, 6.465], [0.282, 7.858, 7.622], [1.754, 5.787, 7.723], [6.083, 5.442, 6.922], [7.79, 7.132, 10.423], [3.553, 2.626, 10.527], [0.398, 6.431, 8.432], [9.341, 2.633, 6.404], [5.988, 5.332, 10.882], [3.1, 5.205, 10.937], [2.081, 8.043, 5.708], [0.166, 2.857, 7.306], [4.703, 9.292, 6.299], [3.042, 4.035, 9.841], [6.062, 10.117, 6.81], [10.09, 9.16, 5.399], [8.343, 5.746, 17.437], [6.029, 2.026, 8.926], [2.681, 5.01, 12.49], [9.2, 10.286, 6.175], [0.828, 9.554, 9.69], [1.515, 3.79, 9.373], [1.931, 9.813, 10.828], [9.614, 5.577, 7.836], [8.029, 0.731, 9.881], [8.538, 4.99, 15.954], [9.936, 2.45, 9.979], [6.267, 6.156, 8.365], [3.39, 9.606, 10.175], [4.55, 5.86, 6.455], [1.979, 0.685, 11.75], [10.116, 6.56, 5.468], [7.469, 5.895, 6.149], [5.995, 3.833, 6.926], [8.076, 2.392, 7.383], [6.481, 0.568, 9.536], [2.328, 3.395, 12.65], [9.087, 5.544, 6.26], [8.617, 1.98, 10.788], [3.85, 4.76, 8.626], [1.577, 8.536, 11.841], [0.576, 6.65, 10.02], [5.311, 7.822, 10.271], [0.722, 7.11, 11.588], [6.465, 2.39, 7.408], [7.587, 3.252, 10.675], [9.763, 7.464, 12.142], [8.266, 6.883, 11.982], [6.775, 4.736, 19.845], [8.364, 0.328, 19.221], [4.883, 0.702, 21.446], [8.375, 1.963, 23.025], [6.719, 8.09, 16.029], [1.49, 5.714, 19.133], [5.754, 9.922, 16.196], [6.621, 3.114, 23.454], [8.205, 2.293, 19.012], [6.308, 6.466, 17.157], [10.121, 4.549, 21.923], [1.643, 9.135, 17.436], [4.882, 5.951, 21.441], [10.128, 0.673, 23.4], [1.371, 0.707, 21.442], [4.877, 7.211, 23.022], [4.185, 0.71, 17.156], [4.716, 6.128, 18.41], [10.13, 8.364, 23.452], [8.378, 8.679, 21.639], [4.88, 8.678, 21.634], [6.583, 9.988, 19.879], [7.026, 7.335, 18.977], [4.876, 1.963, 23.025], [4.794, 8.828, 17.96], [4.978, 4.271, 19.171], [7.368, 7.641, 13.08], [6.776, 2.422, 17.294], [6.157, 2.032, 15.467], [1.372, 1.964, 23.024], [9.752, 0.852, 17.65], [1.372, 3.431, 21.633], [1.374, 7.214, 23.019], [3.09, 9.997, 19.816], [8.597, 3.397, 16.54], [9.918, 2.854, 18.038], [6.631, 0.673, 23.397], [4.874, 3.425, 21.63], [3.124, 5.922, 23.385], [10.128, 9.801, 21.926], [8.37, 5.957, 21.442], [3.123, 4.544, 21.92], [8.372, 3.43, 21.635], [1.366, 5.954, 21.439], [4.195, 9.083, 15.282], [1.349, 2.734, 17.817], [5.33, 2.241, 18.886], [2.558, 1.759, 16.575], [1.706, 6.185, 17.223], [3.125, 8.361, 23.451], [9.879, 8.619, 15.44], [4.833, 0.225, 19.081], [10.138, 4.523, 19.458], [6.625, 5.922, 23.398], [10.423, 7.184, 19.302], [6.625, 8.363, 23.456], [3.154, 7.62, 16.814], [6.63, 9.797, 21.928], [8.383, 0.706, 21.444], [1.335, 8.902, 19.324], [8.581, 6.245, 19.392], [6.623, 4.548, 21.925], [6.928, 0.369, 17.621], [10.122, 3.115, 23.452], [3.125, 0.672, 23.393], [8.376, 7.211, 23.026], [3.124, 3.113, 23.45], [4.61, 6.417, 15.904], [10.044, 9.83, 19.812], [1.377, 8.681, 21.628], [10.121, 5.923, 23.395], [3.128, 9.797, 21.926], [2.469, 9.621, 13.958], [3.219, 3.176, 15.585], [4.873, 7.568, 19.679], [6.47, 1.29, 13.188], [5.802, 4.198, 17.259], [5.254, 7.422, 13.964], [2.66, 7.38, 19.385], [0.164, 10.062, 16.397], [3.033, 4.506, 19.791], [5.024, 4.127, 14.922], [1.536, 0.592, 15.367], [2.141, 7.723, 15.066], [0.431, 6.952, 15.601], [8.157, 8.606, 14.672], [8.561, 1.498, 12.3], [6.804, 10.054, 14.497], [9.864, 5.408, 15.256], [7.091, 5.389, 15.327]]}, "notes_on_the_results": {"known_limit": "Where our DFT code holds a lanthanide's 4f shell in the core, it uses pslibrary's PAW files with an added f projector. That projector was set by agreement with VASP, so a repeat in VASP isn't wholly independent. "}, "run_times": ["melt and quench of 2 cells with the learned potential PET-MAD, 64 runs (162 atoms): 2,073 to 5,385 s each on 4 vCPUs (AMD EPYC, Intel Xeon).", "r²SCAN relaxation in our DFT code, 128 runs (162 atoms): 126 to 837 s each on 16 vCPUs (AMD EPYC, Intel Xeon).", "HSE06 single point in our DFT code, 4 runs (162 atoms): 454 to 574 s each on 16 vCPUs (AMD EPYC)."]}